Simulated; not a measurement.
{"formula": "CsErZnSe3", "space_group": "Cmcm", "property": "electronic permittivity and Born charges", "method": {"name": "HSE06 perturbation theory, with the ions held, on the structure from r²SCAN+rVV10", "program": "our DFT code", "known_error": "In our tests of HSE06 on 19 crystals without moments, the electronic permittivity was typically 2% from the measured one, and at worst 35% too low, but no tested crystal had 4f in the core."}, "notes": ["The indices and the reflectance, at normal incidence, hold well below the gap and above the vibrations, and the polarisability is by Clausius and Mossotti's relation. A single permittivity is a mean over directions, and the single index and the reflectance follow from the mean electronic permittivity. The principal indices are listed lowest first, and the birefringence is their spread.", "Tensors have x along a and y in the plane of a and b, and a Born tensor is that of the atom at its site's listed position, with a row for each direction of the field. An element's sites are numbered in the structure's order.", "The structure's stability wasn't tested in HSE06.", "The remaining notes are on the crystal's structure and ground state.", "Er is calculated as trivalent, with its 4f electrons held in the core, so their moment and levels are left out. Its PAW file is pslibrary's, regenerated with an added f projector that was set by agreement with VASP.", "The gap in r²SCAN+rVV10 is usually too narrow, but the 4f levels that are left out, above all Pr's and Tb's, can really lie inside a wide gap, and make the real one narrower still."], "caution": "Some of these results are doubtful; see the notes after them.", "values": {"electronic_permittivity": 4.93, "refractive_index": 2.22, "principal_refractive_indices": [2.032, 2.301, 2.314], "birefringence": 0.282, "reflectance_below_the_gap": 0.143, "electronic_polarisability_Å3_per_formula_unit": 23.6, "electronic_permittivity_tensor": [[5.3, 0, 0], [0, 4.13, 0], [0, 0, 5.35]], "born_charges_e": [{"site": "Cs", "mean": 1.44, "tensor": [[1.13, 0, 0], [0, 1.93, 0], [0, 0, 1.27]]}, {"site": "Er", "mean": 3.45, "tensor": [[4.26, 0, 0], [0, 1.75, 0.36], [0, 0.46, 4.34]]}, {"site": "Zn", "mean": 1.56, "tensor": [[1.95, 0, 0], [0, 0.83, 0], [0, 0, 1.88]]}, {"site": "Se1", "mean": -2.21, "tensor": [[-2.28, 0, 0], [0, -1.2, 0], [0, 0, -3.15]]}, {"site": "Se2", "mean": -2.12, "tensor": [[-2.53, 0, 0], [0, -1.65, 0.07], [0, 0.17, -2.17]]}]}, "structure": {"cell": {"a": 4.092, "b": 15.799, "c": 10.8}, "sites": [["Cs", "4c", 0, 0.2587, 0.25], ["Er", "4a", 0, 0, 0], ["Zn", "4c", 0, 0.5407, 0.25], ["Se", "4c", 0, 0.946, 0.25], ["Se", "8f", 0, 0.3817, 0.5564]], "relaxed_in": "r²SCAN+rVV10", "starting_structure": "a measured one from the Crystallography Open Database"}, "ground_state": {"method": "r²SCAN+rVV10", "program": "our DFT code", "energy_above_hull_meV_per_atom": 0, "magnetic_order_without_4f_moments": "none"}, "notes_on_the_results": {"notes": ["The field's k-mesh was a little too coarse. So HSE06's response is corrected by two thirds of the change that r²SCAN shows from that mesh to a converged one, since HSE06's electronic permittivity changed by about that share in our tests. Uncorrected, the mean electronic permittivity is 4.87."]}, "run_times": {"this_property": ["Our DFT code, HSE06 single point (12 atoms, 20 k-points): 89 s on 16 vCPUs (AMD EPYC).", "Our DFT code, HSE06 DFPT permittivity and Born charges with their ground state (12 atoms, 20 k-points): 12 min on 32 vCPUs (AMD EPYC).", "Our DFT code, r²SCAN DFPT permittivity and Born charges with their ground state, 2 runs (12 atoms): 72 s (20 k-points) and 7.6 min (81 k-points, 768-point k-mesh for the field's response in a reduced basis) on 16 vCPUs.", "Together these used 9.2 vCPU-hours."]}}